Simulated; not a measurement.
{"formula": "Zr6RuIr", "space_group": "I4/mmm", "property": "electric field gradients and quadrupole couplings", "method": {"name": "r²SCAN", "program": "dft", "known_error": "These runs use's own PAW data, which differ from the ground state's."}, "notes": ["The gradients are for atoms at rest. Vzz is the tensor's principal value of largest size. A coupling is the size of eQVzz/h, for the isotope's tabulated quadrupole moment Q (Stone, IAEA, INDC(NDS)-0833, 2021). A site's number counts its element's sites in the structure's order.", "Spin–orbit coupling is left out, which can move the gradients at and beside Ir. In our tests it moved some heavy elements' by next to nothing, and Bi's in Bi₂Se₃ by over half."], "caution": "Some of these results are doubtful; see the notes after them.", "structure": {"cell": {"a": 4.651, "c": 14.941}, "sites": [["Zr", "4e", 0, 0, 0.249], ["Zr", "8g", 0, 0.5, 0.1089], ["Ru", "2a", 0, 0, 0], ["Ir", "2b", 0, 0, 0.5]], "relaxed_in": "r²SCAN", "starting_structure": "a calculated one from the Alexandria database"}, "values": {"sites": {"Zr1": {"Vzz_1e21_V_per_m2": 4.71, "asymmetry": 0.0, "isotope": "91Zr", "quadrupole_coupling_size_MHz": 20.0, "highest_NQR_line_MHz": 6.01}, "Zr2": {"Vzz_1e21_V_per_m2": -1.55, "asymmetry": 0.51, "isotope": "91Zr", "quadrupole_coupling_size_MHz": 6.58, "highest_NQR_line_MHz": 1.89}, "Ru": {"Vzz_1e21_V_per_m2": -2.81, "asymmetry": 0.0, "isotope": "101Ru", "quadrupole_coupling_size_MHz": 31.3, "highest_NQR_line_MHz": 9.38}, "Ir": {"Vzz_1e21_V_per_m2": -2.81, "asymmetry": 0.0, "Vzz_axis": "along c", "isotope": "191Ir", "quadrupole_coupling_size_MHz": 55.4, "highest_NQR_line_MHz": 27.7}}}, "ground_state": {"method": "r²SCAN", "program": "dft", "energy_above_hull_meV_per_atom": 73, "magnetic_order": "none"}, "notes_on_the_results": {"notes": ["By Löwdin's projections in the DFT code, Ir's d orbitals hold 7.99 electrons, and dxy + dx²−y² − (dxz + dyz)/2 − dz² is +0.07, with z along the axis of Vzz. These counts move charge from anions to cations, so they compare only between sites with like neighbours, and to about 0.03 electron. A positive imbalance makes Vzz more positive, but uneven p orbitals, which aren't counted, often outweigh it.", "The gradient at Ir is less sure than the known error says.", "At Zr1, Zr2 and Ru, a coarser mesh of k-points may change the gradient by up to a quarter, or by 0.04 × 10²¹ V/m² where it is small."]}, "run_times": {"this_property": ["r²SCAN single point with electric field gradients (8 atoms, 2,700 k-points): 2.0 min on 4 vCPUs (Intel Xeon).", "r²SCAN single point with electric field gradients on a coarser k-mesh as a check (8 atoms, 1,200 k-points): 70 s on 4 vCPUs (Intel Xeon).", "r²SCAN single point (8 atoms, 576 k-points): 19 s on 4 vCPUs (AMD EPYC).", "Together these used 14 vCPU-minutes."]}}